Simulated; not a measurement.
{"formula": "BaIrV2O8", "space_group": "P-3", "property": "electric field gradients and quadrupole couplings", "method": {"name": "r²SCAN", "program": "dft", "known_error": "These runs use the DFT code's usual PAW data, as the ground state did."}, "notes": ["The gradients are for atoms at rest. Vzz is the tensor's principal value of largest size. A coupling is the size of eQVzz/h, for the isotope's tabulated quadrupole moment Q (Stone, IAEA, INDC(NDS)-0833, 2021). A site's number counts its element's sites in the structure's order.", "Spin–orbit coupling is left out, which can move the gradients at and beside Ir. In our tests it moved some heavy elements' by next to nothing, and Bi's in Bi₂Se₃ by over half.", "The gradients are those of the magnetic state, whose order, uneven filling of the orbitals or slight distortion can give a site a gradient or an asymmetry that the structure's symmetry forbids. Where it makes a site's atoms differ, the largest is given. An NQR line leaves out the hyperfine field of that order, which would split it.", "The gradient at Ir depends on how its open d shell is filled, which spin–orbit coupling, left out here, can change. In our tests on four salts of Fe with nearly degenerate d orbitals, the splittings were mostly 1.6 to 3 times too large.", "The remaining notes are on the crystal's structure and ground state.", "The magnetic orders were compared without spin–orbit coupling, which is strong on Ir, and can change which is lowest.", "r²SCAN can choose the wrong magnetic order, or give one to a crystal that really has none."], "caution": "The crystal's structure or ground state is in some doubt; see the notes after the results.", "structure": {"cell": {"a": 5.269, "c": 7.353}, "sites": [["Ba", "1a", 0, 0, 0], ["Ir", "1b", 0, 0, 0.5], ["V", "2d", "1/3", "2/3", 0.2706], ["O", "2d", "1/3", "2/3", 0.0459], ["O", "6g", 0.0616, 0.3189, 0.3352]], "relaxed_in": "r²SCAN", "starting_structure": "a calculated one from the Alexandria database"}, "values": {"sites": {"Ba": {"Vzz_1e21_V_per_m2": -5.45, "asymmetry": 0.0, "isotope": "137Ba", "quadrupole_coupling_size_MHz": 31.1, "highest_NQR_line_MHz": 15.6}, "Ir": {"Vzz_1e21_V_per_m2": 33.5, "asymmetry": 0.0, "Vzz_axis": "along c", "isotope": "191Ir", "quadrupole_coupling_size_MHz": 661, "highest_NQR_line_MHz": 330}, "V": {"Vzz_1e21_V_per_m2": 1.33, "asymmetry": 0.0, "isotope": "51V", "quadrupole_coupling_size_MHz": 1.68, "highest_NQR_line_MHz": 0.359}, "O1": {"Vzz_1e21_V_per_m2": 0.54, "asymmetry": 0.0, "isotope": "17O", "quadrupole_coupling_size_MHz": 0.336, "highest_NQR_line_MHz": 0.101}, "O2": {"Vzz_1e21_V_per_m2": 7.08, "asymmetry": 0.22, "isotope": "17O", "quadrupole_coupling_size_MHz": 4.38, "highest_NQR_line_MHz": 1.3}}}, "ground_state": {"method": "r²SCAN", "program": "dft", "energy_above_hull_meV_per_atom": 59, "magnetic_order": "antiferromagnetic", "kind_of_order_is_decided_in_this_method": false}, "notes_on_the_results": {"notes": ["By Löwdin's projections in the DFT code, Ir's d orbitals hold 6.87 electrons, and dxy + dx²−y² − (dxz + dyz)/2 − dz² is +0.54, with z along the axis of Vzz. These counts move charge from anions to cations, so they compare only between sites with like neighbours, and to about 0.03 electron. A positive imbalance makes Vzz more positive, but uneven p orbitals, which aren't counted, often outweigh it.", "The gradient at Ir is less sure than the known error says.", "The remaining notes are on the crystal's structure and ground state.", "The magnetic order is undecided, since the lowest states are too close to rank with confidence.", "Without a U, the gap in r²SCAN of a compound with moments on an open d shell can be several times too narrow.", "We don't give the band gap with spin–orbit coupling, which is in doubt."]}, "run_times": {"this_property": ["r²SCAN single point with electric field gradients (24 atoms, 96 k-points, spin-polarised): 45 s on 4 vCPUs (Intel Xeon).", "r²SCAN single point (24 atoms, 96 k-points, spin-polarised): 31 s on 16 vCPUs (AMD EPYC).", "Together these used 11 vCPU-minutes."]}}